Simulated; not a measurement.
{"property": "how strain changes a hop's barrier", "host": "wurtzite AlN", "formula": "AlN", "defect": "P on a site of N paired with a vacancy of N", "symbol": "P_N–v_N", "method": "Plane-wave PAW DFT in our DFT code, in a supercell of 160 sites with one k-point away from Γ, Gaussian smearing of 0.01 eV and no symmetry, at 0 K and without vibrations, dispersion or spin–orbit coupling. The starts are the lowest form and the highest saddle of the lowest path for long-range travel that a search with elastic bands had found in r²SCAN, without strain and with an older build. That path keeps the vacancy within 4.4 Å of the guest. r²SCAN relaxed the atoms to 0.005 eV/Å without strain, and to 0.01 at each strain of the series. The saddle, to twice those forces, came from a minimum-mode search that tested its curvature and order once but not its ends, and was mostly followed by relaxations across that mode and our own Newton steps along it. HSE06, PBEsol and DD-r²SCAN each moved the atoms again, without strain. Each method has its own lattice and elastic constants, and its cutoff's middle is 570 eV in r²SCAN, 510 eV in HSE06, 510 eV in PBEsol and 570 eV in DD-r²SCAN. DD-r²SCAN is a dielectric-dependent global hybrid on r²SCAN, whose 23.6% of exact exchange is the inverse of r²SCAN's optical permittivity. Each relaxed cell was searched for lower electronic states. A strained one starts from the unstrained structure and magnetic order, so another form may come lower under strain. Dipoles come from the stress less the perfect supercell's, averaged over the defect's own symmetry. Charged formation energies have Kumagai and Oba's correction, with r²SCAN's static permittivity and its slope in the strain. Their dipoles take the band edge's own slope, in place of the program's estimated offset. A barrier is a plain difference of energies.", "known_error": "This kind missed its check against measurements. The main methods missed five measured migration volumes, all small, by 93% of their mean size on average. Only one was in a host with a gap, germanium, where r²SCAN has the right sign but over twice the size. No saddle's anisotropy was checked. A migration volume can depend on the supercell's size, mostly in oxides and Ge. In r²SCAN a larger supercell changed 13 of 77 migration volumes by over 10% and 0.5 Å³, with a median of 19% among those. Ten of them were among the 32 in oxides, and two among the five in Ge.", "definitions": "Strain and stress are positive in tension. The conventional cell's a lies along x and its b in the plane of x and y, and tensors are listed as xx, yy, zz, yz, xz and xy. The elastic dipole is minus the formation energy's slope in the strain, with the atoms' chemical potentials fixed. The relaxation volume is that energy's slope in the pressure, where 1 Å³ is 6.24 meV/GPa. It's the crystal's change of volume at a fixed number of sites. An atom's listed neighbours are only its nearest, and may leave out bonds that are over about a tenth longer. So these volumes and the series leave out the new site that a vacancy's atom may take elsewhere, which its formation volume and enthalpy would include. A charged defect's values depend on where its electrons go, and have the Fermi level tied to the valence band's top unless they name the conduction band. Where a strain splits either edge, dipoles and slopes take its mean. The barrier is the saddle's energy over the lowest form's, which needn't lie beside it, and leaves out the defect's formation. The migration dipole is the saddle's less the mean over the lowest form's orientations, and a positive migration volume means that pressure raises the barrier. Under biaxial strain the crystal is a film on the named plane with a free face, and under uniaxial stress a bar along the named direction with free sides, both by linear elasticity. Slopes are for the printed orientation under each equivalent plane or direction. The series takes at each sign the one that lowers the energy most, as if the defect could turn, and does so for the form and the saddle separately, so it gives the easiest copy of this hop, which needn't be enough for long-range travel. The barrier's slopes hold only while a strain splits the lowest form's orientations by less than kT.", "notes": ["Another form lay within 0.15 eV of the lowest, and could fall below it under strain.", "Another path's top lay within 0.15 eV of this saddle, and could come lower under strain.", "This charge needn't be the stable one at a given Fermi level.", "Without strain, one such path runs only within one plane, or any equivalent one, and the search found none as low that spreads further.", "PBEsol has no value for the saddle, since its spin was shared out differently."], "host_crystal": {"space_group": "P6_3mc", "a_b_c_Å": {"r²SCAN": [3.107, 3.107, 4.979], "HSE06": [3.105, 3.105, 4.968], "PBEsol": [3.113, 3.113, 4.982], "DD-r²SCAN": [3.094, 3.094, 4.951]}, "volume_per_atom_Å3": {"r²SCAN": 10.41, "HSE06": 10.37, "PBEsol": 10.45, "DD-r²SCAN": 10.26}, "bulk_modulus_GPa": {"r²SCAN": 210, "HSE06": 212, "PBEsol": 200, "DD-r²SCAN": 220}, "elastic_constants_in_r²SCAN_GPa": {"C11": 407, "C12": 137, "C13": 105, "C33": 383, "C44": 123, "C66": 135}, "band_gap_eV": {"r²SCAN": 4.91, "HSE06": 5.62, "PBEsol": 4.11, "DD-r²SCAN": 6.79}, "gap_under_pressure_meV_per_GPa": {"r²SCAN": 42.1, "HSE06": 43.7, "PBEsol": 41.2, "DD-r²SCAN": 43.8}}, "lowest_form": {"charge": 1, "net_spin_μB": 0, "structure_in_r²SCAN": {"point_group_within_0.1_Å": "m", "in_words": "One P has 4 Al at 2.18 to 2.22 Å, and lies on a site of N, which in the perfect crystal has 4 neighbours at a mean 1.89 Å. A site of N, which in the perfect crystal has 4 neighbours at a mean 1.89 Å, is empty, with 4 Al at 1.84 to 1.99 Å from its middle. The host's other largest moves are Al by 0.44 Å.", "nearest_atoms_Å": ["P -0.75 0.44 1.18", "Al -0.83 0.48 -1.03", "Al 2.36 0.48 -0.57", "Al 0.76 -2.29 -0.58", "Al 0.78 -0.45 -3.17", "Al 0.99 -0.58 2.01", "Al -2.55 -0.56 1.98", "Al -0.80 2.50 1.98"]}, "Bader_charges_and_volumes_in_r²SCAN": "P -2.37 e and 26.1 Å³; the perfect host's Al +2.50 e and 3.7 Å³; the perfect host's N -2.50 e and 17.1 Å³", "elastic_dipole_eV": {"r²SCAN": [16.6, 16.0, 21.7, -1.0, 1.7, -0.5], "HSE06": [16.2, 15.7, 21.5, -0.9, 1.6, -0.5], "PBEsol": [14.9, 14.3, 20.5, -0.9, 1.5, -0.6], "DD-r²SCAN": [17.2, 16.6, 22.1, -1.0, 1.7, -0.5]}, "relaxation_volume_Å3": {"r²SCAN": 14.0, "HSE06": 13.6, "PBEsol": 13.4, "DD-r²SCAN": 13.7}, "relaxation_volume_with_the_Fermi_level_at_the_conduction_band_Å3": {"r²SCAN": 20.7, "HSE06": 20.6, "PBEsol": 20.0, "DD-r²SCAN": 20.7}}, "saddle": {"charge": 1, "net_spin_μB": 0, "structure_in_r²SCAN": {"point_group_within_0.1_Å": "1", "in_words": "One P has 4 Al at 2.17 to 2.22 Å, and lies on a site of N, which in the perfect crystal has 4 neighbours at a mean 1.89 Å. One N lies between the sites, with 2 Al at 1.74 to 1.83 Å. A site of N, which in the perfect crystal has 4 neighbours at a mean 1.89 Å, is empty, with 4 Al at 1.87 to 2.02 Å from its middle. A site of N, which in the perfect crystal has 4 neighbours at a mean 1.89 Å, is empty, with 3 Al at 1.84 to 2.07 Å and 1 Al at 2.33 Å from its middle. The host's other largest moves are Al by 0.44 Å, Al by 0.36 Å, Al by 0.35 Å and Al by 0.33 Å. The largest moments, in μB, are -0.12 on Al, 0.12 on Al and -0.10 on Al.", "nearest_atoms_Å": ["P 1.71 -1.64 0.83", "N -0.65 0.61 -0.08", "Al 0.33 1.02 -1.46", "Al -1.47 -0.03 1.43", "Al 1.83 0.38 1.61", "Al -2.74 1.01 -0.88", "Al -1.25 -1.71 -0.95", "Al 0.23 2.82 1.46", "Al -1.32 0.05 -3.64", "Al -0.01 -2.78 1.59", "Al 1.82 -1.70 -1.39", "Al 3.51 -2.71 1.54"]}, "Bader_charges_and_volumes_in_r²SCAN": "P -2.35 e and 26.0 Å³; N -2.40 e and 18.6 Å³", "elastic_dipole_eV": {"r²SCAN": [21.7, 18.4, 31.6, -3.5, -8.5, 4.5], "HSE06": [21.4, 18.2, 31.1, -3.5, -8.5, 4.4], "DD-r²SCAN": [22.8, 19.3, 32.6, -3.6, -8.8, 4.8]}, "relaxation_volume_Å3": {"r²SCAN": 18.7, "HSE06": 18.2, "DD-r²SCAN": 18.5}, "relaxation_volume_with_the_Fermi_level_at_the_conduction_band_Å3": {"r²SCAN": 25.4, "HSE06": 25.2, "DD-r²SCAN": 25.5}}, "hop": {"largest_moves_between_its_ends": "N by (1.5, 1.0, 2.5) Å", "barrier_eV": {"r²SCAN": 4.94, "HSE06": 5.05, "DD-r²SCAN": 5.24}, "migration_dipole_eV": {"r²SCAN": [5.5, 2.2, 9.9, -3.5, -8.5, 4.5], "HSE06": [5.5, 2.2, 9.7, -3.5, -8.5, 4.4], "DD-r²SCAN": [5.9, 2.5, 10.5, -3.6, -8.8, 4.8]}, "migration_volume_Å3": {"r²SCAN": 4.7, "HSE06": 4.6, "DD-r²SCAN": 4.8}, "slopes_of_the_barrier": {"meV_per_%_of_biaxial_strain": {"(0 0 1)": {"r²SCAN": -21, "HSE06": -21, "DD-r²SCAN": -24}}, "meV_per_%_of_strain_under_uniaxial_stress": {"[1 0 0]": {"r²SCAN": -29, "HSE06": -29, "DD-r²SCAN": -31}, "[1 1 0]": {"r²SCAN": -47, "HSE06": -47, "DD-r²SCAN": -51}, "[0 1 0]": {"r²SCAN": 53, "HSE06": 53, "DD-r²SCAN": 55}}}, "classical_rates_with_an_assumed_prefactor_of_1e13_per_s": {"at_400_°C": {"log10_of_hops_per_s": {"r²SCAN": -24.0, "HSE06": -24.8, "DD-r²SCAN": -26.2}, "factor_at_1_GPa_of_pressure": {"r²SCAN": 0.61, "HSE06": 0.61, "DD-r²SCAN": 0.6}, "range_of_the_methods_in_decades": 2.2}, "at_1000_°C": {"log10_of_hops_per_s": {"r²SCAN": -6.6, "HSE06": -7.0, "DD-r²SCAN": -7.8}, "factor_at_1_GPa_of_pressure": {"r²SCAN": 0.77, "HSE06": 0.77, "DD-r²SCAN": 0.76}, "range_of_the_methods_in_decades": 1.2}}}, "agreement_of_the_methods": "Each of the defect's volumes and slopes has 3 to 4 methods. Of the 9 that aren't close to zero, they agree on every sign, and their range is a median 4% of the largest size. With r²SCAN in VASP at 600 eV, on the same lattice, elastic constants and k-points, the migration volume is 4.7 Å³ against 4.7, which differs by 0% of the host's volume per atom. Its dipole's components change by up to 0.1 eV and its principal values by 0.2, of at most 18.4.", "series_in_r²SCAN": {"hydrostatic_pressure": {"volume_change_%": [-1.5, 0.0, 1.5], "pressure_GPa": [3.24, 0.0, -3.05], "lowest_form": {"mean_distance_from_P_to_its_4_nearest_Al_Å": [2.194, 2.202, 2.21], "mean_distance_from_an_empty_site_of_N_to_its_neighbours_Å": [1.909, 1.929, 1.949]}, "saddle": {"mean_distance_from_P_to_its_4_nearest_Al_Å": [2.191, 2.2, 2.209], "mean_distance_from_an_empty_site_of_N_to_its_neighbours_less_any_that_has_left_its_site_Å": [1.967, 1.984, 2.001]}, "barrier_eV": [5.032, 4.942, 4.849]}, "biaxial_strain_on_(0 0 1)": {"strain_%": [-2.0, -1.0, 0.0, 1.0, 2.0], "stress_GPa": [-10.58, -5.08, 0.0, 4.68, 8.97], "volume_change_per_unit_strain": 1.45, "lowest_form": {"mean_distance_from_P_to_its_4_nearest_Al_Å": [2.183, 2.192, 2.202, 2.212, 2.224], "mean_distance_from_an_empty_site_of_N_to_its_neighbours_Å": [1.888, 1.908, 1.929, 1.95, 1.971]}, "saddle": {"mean_distance_from_P_to_its_4_nearest_Al_Å": [2.181, 2.19, 2.2, 2.21, 2.22], "mean_distance_from_an_empty_site_of_N_to_its_neighbours_less_any_that_has_left_its_site_Å": [1.954, 1.969, 1.984, 2.0, 2.018]}, "barrier_eV": [4.931, 4.95, 4.942, 4.907, 4.847]}, "uniaxial_stress_along_[1 0 0]_unless_another_is_named": {"strain_%": [-1.0, 0.0, 1.0], "stress_GPa": [-3.56, 0.0, 3.39], "volume_change_per_unit_strain": 0.52, "lowest_form": {"direction": ["[1 1 0]", null, "[1 0 0]"], "mean_distance_from_P_to_its_4_nearest_Al_Å": [2.199, 2.202, 2.206], "mean_distance_from_an_empty_site_of_N_to_its_neighbours_Å": [1.92, 1.929, 1.936]}, "saddle": {"direction": ["[0 1 0]", null, "[1 1 0]"], "mean_distance_from_P_to_its_4_nearest_Al_Å": [2.197, 2.2, 2.204], "mean_distance_from_an_empty_site_of_N_to_its_neighbours_less_any_that_has_left_its_site_Å": [1.979, 1.984, 1.99]}, "barrier_eV": [4.894, 4.942, 4.893]}}, "run_times": ["r²SCAN relaxation and search for lower states of the perfect supercell, in our DFT code (160 atoms): 79 s on 8 vCPUs (AMD EPYC).", "r²SCAN relaxation and search for lower states, in our DFT code (159 atoms): 143 s on 8 vCPUs (AMD EPYC).", "r²SCAN relaxations and searches for lower states under strain of the perfect supercell, in our DFT code, 5 runs (160 atoms): 119 to 241 s each on 8 vCPUs (AMD EPYC).", "r²SCAN relaxations and searches for lower states under strain, in our DFT code (159 atoms): 1,228 s on 8 vCPUs (AMD EPYC).", "r²SCAN saddle search and search for lower states, in our DFT code (159 atoms): 2,366 s on 8 vCPUs (AMD EPYC).", "r²SCAN saddle searches and searches for lower states under strain, in our DFT code (159 atoms): 2,599 s on 8 vCPUs (AMD EPYC).", "HSE06 relaxation and search for lower states of the perfect supercell, in our DFT code (160 atoms): 27 s on one H200.", "HSE06 relaxation and search for lower states, in our DFT code (159 atoms): 23 s on one H200.", "HSE06 saddle search and search for lower states, in our DFT code (159 atoms): 230 s on one H200.", "PBEsol relaxation and search for lower states of the perfect supercell, in our DFT code (160 atoms): 36 s on 8 vCPUs (AMD EPYC).", "PBEsol relaxation and search for lower states, in our DFT code (159 atoms): 68 s on 8 vCPUs (AMD EPYC).", "PBEsol saddle search and search for lower states, in our DFT code (159 atoms): 201 s on 8 vCPUs (AMD EPYC).", "DD-r²SCAN relaxation and search for lower states of the perfect supercell, in our DFT code (160 atoms): 27 s on one H200.", "DD-r²SCAN relaxation and search for lower states, in our DFT code (159 atoms): 39 s on one H200.", "DD-r²SCAN saddle search and search for lower states, in our DFT code (159 atoms): 182 s on one H200."]}